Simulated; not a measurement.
{"formula": "Mn2GaCr3Se8", "space_group": "R-3m", "property": "surface energy and band edges", "of": {"face": "(0 1 -1 5)", "termination": "half a plane of Cr, with 2 Se at 0.68 Å beneath it as cut"}, "method": {"name": "r²SCAN on a slab", "program": "dft"}, "notes": ["Those differ slightly, which adds to the error of any difference between the runs, and can by itself fail a check.", "The cut leaves half of one plane on each side, and a face that ends in a whole plane can have very different values.", "The cut breaks 7.4 Cr–Se (2.55 to 2.56 Å), 2.1 Ga–Se (2.59 Å) and 2.1 Mn–Se (2.54 Å) bonds per nm², for the two new faces together.", "The slab is bare and stoichiometric. A learned potential (PET-OMat) chose its cut and starting positions, from which r²SCAN relaxed it, with its middle held.", "The remaining notes are on the crystal's structure and ground state.", "r²SCAN can choose the wrong magnetic order, or give one to a crystal that really has none."], "caution": "Some of these results are doubtful; see the notes after them.", "structure": {"cell": {"a": 7.552, "c": 18.51}, "sites": [["Mn", "6c", 0, 0, 0.3757], ["Ga", "3a", 0, 0, 0], ["Cr", "9d", 0.5, 0, 0.5], ["Se", "6c", 0, 0, 0.2387], ["Se", "18h", 0.1536, 0.8464, 0.0881]], "relaxed_in": "r²SCAN", "starting_structure": "a calculated one, made by putting other elements into a structure from the Materials Project or the Crystallography Open Database and relaxing it with the learned potential PET-OMat", "slab": {"atoms": 168, "thickness_A": 19.3, "surface_cell": {"a": 7.55, "b": 25.05, "gamma": 90.0}}}, "values": {"surface_energy_J_per_m2": null, "ionisation_energy_eV": null, "electron_affinity_eV": null}, "ground_state": {"method": "r²SCAN", "program": "dft", "energy_above_hull_meV_per_atom": 32, "magnetic_order": "antiferromagnetic"}, "notes_on_the_results": {"notes": ["The slab, or the cell that it's set against, may not have kept the crystal's state of spins and orbitals, since the slab has under a quarter of that cell's gap. So its figures are unreliable, and none is given as a value.", "The remaining notes are on the crystal's structure and ground state.", "Without a U, the gap in r²SCAN of a compound with moments on an open d shell can be several times too narrow."], "on_the_method": {"known_error": "None applies, since it gives no value."}}, "run_times": {"this_property": ["The learned potential PET-OMat, first guess at the structure, which DFT may not use (28 atoms): 10 s on 4 vCPUs (AMD EPYC).", "The learned potential PET-OMat, screening and relaxations of candidate slabs, 6 runs: from 9 s (at most 96 atoms) to 4.8 min (at most 96 atoms, 7 faces) on 16 vCPUs, summing to 16 min.", "r²SCAN relaxation in a fixed cell (56 atoms, 6 k-points, spin-polarised, cell with vacuum, 6 steps): 11 s on one H100 GPU.", "r²SCAN single point, 2 runs (spin-polarised): 6 s (56 atoms, 12 k-points, cell with vacuum) and 8 s (28 atoms, 416 k-points) on one H100 GPU.", "r²SCAN single point, 2 runs (spin-polarised): 59 s (56 atoms, 36 k-points) and 2.0 min (28 atoms, 504 k-points) on 16 vCPUs (AMD EPYC).", "r²SCAN relaxation in a fixed cell, 5 runs (spin-polarised, cell with vacuum): from 2.6 min (84 atoms, 4 k-points, 7 steps) to 16 min (112 atoms, 3 k-points, 8 steps) on 16 vCPUs, summing to 41 min.", "r²SCAN relaxation in a fixed cell, 2 runs (10 k-points, spin-polarised, cell with vacuum): 19 min (112 atoms, 5 steps) and 25 min (168 atoms, 6 steps) on 32 vCPUs (Intel Xeon).", "r²SCAN single point, 5 runs (spin-polarised, cell with vacuum): from 8.9 min (168 atoms, 8 k-points) to 20 min (168 atoms, 24 k-points) on 32 vCPUs (Intel Xeon), summing to 69 min.", "r²SCAN single point, 9 runs (spin-polarised): from 23 s (28 atoms, 81 k-points) to 4.7 min (140 atoms, 9 k-points, cell with vacuum) on 16 vCPUs, summing to 22 min.", "HSE06 single point with band energies (28 atoms, 16 k-points, bands at 2 k-points, spin-polarised): 69 s on 32 vCPUs (AMD EPYC).", "PBEsol+U single point, 6 runs (28 atoms, 4 k-points, spin-polarised): 11 to 31 s each on 4 vCPUs, summing to 1.7 min.", "PBEsol+U search for the lowest filling of the orbitals (28 atoms, 4 k-points, spin-polarised, light settings): 7 s on 4 vCPUs (AMD EPYC 9R05).", "HSE06 single point with band energies (28 atoms, 16 k-points, bands at 2 k-points, spin-polarised): 3.0 min on 32 vCPUs (AMD EPYC).", "r²SCAN single point with band energies (28 atoms, 16 k-points, bands at 1 k-point, spin-polarised): 32 s on 4 vCPUs (Intel Xeon).", "r²SCAN single point with band energies, 2 runs (spin-polarised): 11 s (28 atoms, 32 k-points, bands at 1 k-point) and 20 min (140 atoms, 9 k-points, bands at 14 k-points, cell with vacuum) on 16 vCPUs (AMD EPYC).", "HSE06 single point (56 atoms, 6 k-points, spin-polarised, cell with vacuum): 47 min on 16 vCPUs (Intel Xeon).", "r²SCAN single point, out of memory, 2 runs (168 atoms, 24 k-points, spin-polarised, cell with vacuum): 11 to 14 s each on 16 vCPUs (AMD EPYC).", "Together these used 103 vCPU-hours and 26 s of an H100.", "These runs were for 6 cuts of its faces together."]}}